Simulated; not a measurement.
{"formula": "Fe2NiPt5", "space_group": "Pbam", "property": "electric field gradients and quadrupole couplings", "method": {"name": "r²SCAN", "program": "our DFT code", "known_error": "These runs use our DFT code's usual PAW data, as the ground state did."}, "notes": ["The gradients are for atoms at rest. Vzz is the tensor's principal value of largest size. A coupling is the size of eQVzz/h, for the isotope's tabulated quadrupole moment Q (Stone, IAEA, INDC(NDS)-0833, 2021). A site's number counts its element's sites in the structure's order.", "Spin–orbit coupling is left out, which can move the gradients at and beside Pt. In our tests it moved some heavy elements' by next to nothing, and Bi's in Bi₂Se₃ by over half.", "The gradients are those of the magnetic state, whose order, uneven filling of the orbitals or slight distortion can give a site a gradient or an asymmetry that the structure's symmetry forbids. Where it makes a site's atoms differ, the largest is given. An NQR line leaves out the hyperfine field of that order, which would split it.", "The remaining notes are on the crystal's structure and ground state.", "r²SCAN puts the magnetic metals Cr, Fe and Co too low in energy beside many of their compounds, so one that has been made can seem unstable, most of all where that element is among its competing phases.", "r²SCAN can give a metal moments that are too large, or that the real one lacks, and can choose the wrong order."], "caution": "Some of these results are doubtful; see the notes after them.", "structure": {"cell": {"a": 5.419, "b": 10.802, "c": 3.866}, "sites": [["Fe", "4g", 0.2428, 0.3755, 0], ["Ni", "2b", 0, 0, 0.5], ["Pt", "2d", 0, 0.5, 0.5], ["Pt", "4g", 0.2325, 0.1179, 0], ["Pt", "4h", 0.0183, 0.7553, 0.5]], "relaxed_in": "r²SCAN", "starting_structure": "a calculated one from the Alexandria database"}, "values": {"sites": {"Fe": {"Vzz_1e21_V_per_m2": -1.73, "asymmetry": 0.33}, "Ni": {"Vzz_1e21_V_per_m2": 1.5, "asymmetry": 0.63, "isotope": "61Ni", "quadrupole_coupling_size_MHz": 5.87, "highest_NQR_line_MHz": 3.12}, "Pt1": {"Vzz_1e21_V_per_m2": 8.29, "asymmetry": 0.36, "Vzz_axis": "at 46° to its shortest bond (to Fe)"}, "Pt2": {"Vzz_1e21_V_per_m2": 6.93, "asymmetry": 0.71, "Vzz_axis": "at 46° to its shortest bond (to Fe)"}, "Pt3": {"Vzz_1e21_V_per_m2": -6.81, "asymmetry": 0.17, "Vzz_axis": "at 55° to its shortest bond (to Ni)"}}}, "ground_state": {"method": "r²SCAN", "program": "our DFT code", "energy_above_hull_meV_per_atom": 7, "magnetic_order": "ferromagnetic"}, "notes_on_the_results": {"notes": ["By Löwdin's projections in our DFT code, Pt1's d orbitals hold 9.04 electrons, and dxy + dx²−y² − (dxz + dyz)/2 − dz² is −0.06, with z along the axis of Vzz; Pt2's d orbitals hold 9.03 electrons, and dxy + dx²−y² − (dxz + dyz)/2 − dz² is −0.04, with z along the axis of Vzz; Pt3's d orbitals hold 9.03 electrons, and dxy + dx²−y² − (dxz + dyz)/2 − dz² is +0.05, with z along the axis of Vzz. These counts move charge from anions to cations, so they compare only between sites with like neighbours, and to about 0.03 electron. A positive imbalance makes Vzz more positive, but uneven p orbitals, which aren't counted, often outweigh it.", "The gradient at Pt1, Pt2 and Pt3 is what is left of large parts that cancel.", "The gradient at Ni is less sure than the known error says. In our repeats of gradients over 0.3 × 10²¹ V/m² that passed our other checks, our DFT code's and VASP's sizes differed by over a quarter at 17 of 48 sites of Ni, against 4% of the sites of most other elements.", "At Fe and Ni, a coarser mesh of k-points may change the gradient by up to a quarter, or by 0.04 × 10²¹ V/m² where it is small.", "We haven't compared a gradient at Pt1, Pt2 and Pt3 with measurement, so the known error doesn't cover it."]}, "run_times": {"this_property": ["Our DFT code, r²SCAN single point with electric field gradients (16 atoms, 840 k-points, spin-polarised): 3.0 min on 16 vCPUs (Intel Xeon).", "Our DFT code, r²SCAN single point with electric field gradients on a coarser k-mesh as a check (16 atoms, 420 k-points, spin-polarised): 2.1 min on 16 vCPUs (Intel Xeon).", "Our DFT code, r²SCAN single point (16 atoms, 420 k-points, spin-polarised): 2.1 min on 16 vCPUs (AMD EPYC).", "Together these used 1.9 vCPU-hours."]}}